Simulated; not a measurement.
{"formula": "TiPtSn", "space_group": "F-43m", "property": "surface energy and band edges", "of": {"face": "(1 1 1)", "terminations": ["Sn, with Pt at 0.89 Å beneath it as cut", "Ti, with Pt at 0.89 Å beneath it as cut"]}, "method": {"name": "r²SCAN on a slab, with HSE06 for the band edges that are marked so", "program": "dft", "known_error": "In our tests on ten faces, ionisation energies were on average 0.4 eV off in HSE06 and 0.8 in r²SCAN, and up to 1.1 and 1.7 too low (MgO), and seven faces' affinities 0.3 and 0.4 eV off on average, and up to 0.9 and 1.2; the surface energy is untested."}, "notes": ["The band edges are the crystal's own, and leave out the face's states in the gap, which either side may hold.", "The cut breaks 18.1 Ti–Sn (3.09 Å), 6.0 Pt–Sn (2.68 Å) and 6.0 Ti–Pt (2.68 Å) bonds per nm², for the two new faces together.", "The slab's two sides differ, so its energy and stress are their means, and any pair of numbers is in the order of the terminations.", "The slab is bare and stoichiometric. A learned potential (PET-OMat) chose its cut and starting positions, from which r²SCAN relaxed it, with its middle held. A reconstruction may have been missed.", "The remaining notes are on the crystal's structure and ground state.", "In an intermetallic compound, boride, carbide or silicide of a transition metal, the gap in r²SCAN can be too wide as well as too narrow.", "With spin–orbit coupling a gap in r²SCAN is usually too narrow, so it needn't be nearer the real one than the gap without."], "structure": {"cell": {"a": 6.188}, "sites": [["Ti", "4a", 0, 0, 0], ["Pt", "4c", 0.25, 0.25, 0.25], ["Sn", "4b", 0.5, 0.5, 0.5]], "relaxed_in": "r²SCAN", "starting_structure": "a measured one from the Crystallography Open Database", "slab": {"atoms": 18, "thickness_A": 21.4, "surface_cell": {"a": 4.38, "b": 4.38, "gamma": 120.0}}}, "values": {"mean_surface_energy_J_per_m2": 1.63, "ionisation_energy_eV": [4.48, 3.93], "electron_affinity_eV": [3.51, 2.95], "ionisation_energy_hse06_eV": [4.56, 4.23], "electron_affinity_hse06_eV": [3.25, 2.92], "empty_surface_states_below_conduction_bottom_eV": 0.44, "mean_tensile_surface_stress_averaged_over_directions_N_per_m": 0.1, "outer_atoms_move_out_from_slab_middle_A": [{"Sn": -0.19}, {"Ti": -0.2}]}, "ground_state": {"method": "r²SCAN", "program": "dft", "energy_above_hull_meV_per_atom": 0, "magnetic_order": "none"}, "notes_on_the_results": {"notes": ["The values leave out spin–orbit coupling, which takes the crystal's gap from 0.98 to 0.87 eV, and can move both band edges."]}, "run_times": {"this_property": ["The learned potential PET-OMat, first guess at the structure, which DFT may not use (3 atoms): 8 s on 4 vCPUs (AMD EPYC).", "The learned potential PET-OMat, screening and relaxations of candidate slabs, 3 runs (at most 128 atoms): from 40 s (1 face) to 2.4 min (7 faces) on 16 vCPUs (AMD EPYC), summing to 4.0 min.", "r²SCAN single point, 14 runs: from 4 s (3 atoms, 175 k-points) to 49 s (3 atoms, 3,510 k-points) on 4 vCPUs (AMD EPYC), summing to 4.6 min.", "r²SCAN single point, 7 runs (cell with vacuum): from 26 s (15 atoms, 169 k-points) to 92 s (30 atoms, 117 k-points) on 16 vCPUs (AMD EPYC), summing to 5.7 min.", "r²SCAN relaxation in a fixed cell, 2 runs (16 k-points, cell with vacuum, 5 steps): 11 s (12 atoms) and 18 s (15 atoms) on 4 vCPUs (AMD EPYC).", "r²SCAN relaxation in a fixed cell, 9 runs (cell with vacuum): from 17 s (18 atoms, 36 k-points, 4 steps) to 66 s (30 atoms, 54 k-points, 4 steps) on 16 vCPUs (AMD EPYC), summing to 5.4 min.", "r²SCAN single point with band energies, 4 runs (cell with vacuum): from 20 s (18 atoms, 49 k-points, bands at 16 k-points) to 94 s (42 atoms, 81 k-points, bands at 16 k-points) on 16 vCPUs (AMD EPYC), summing to 4.2 min.", "r²SCAN single point with band energies, 2 runs (3 atoms, bands at 1 k-point): 3 s (6×6×6 k-mesh) and 3 s (5×5×5 k-mesh) on 4 vCPUs (AMD EPYC).", "HSE06 single point with band energies (3 atoms, 6×6×6 k-mesh, bands at 1 k-point): 6 s on 16 vCPUs (AMD EPYC).", "HSE06 single point, 4 runs (cell with vacuum): from 51 s (12 atoms, 16 k-points) to 33 min (30 atoms, 16 k-points) on 16 vCPUs (AMD EPYC), summing to 44 min.", "Together these used 17 vCPU-hours.", "These runs were for 4 cuts of its faces together."]}}